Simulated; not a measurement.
{"formula": "MgRh3B", "space_group": "Amm2", "property": "electric field gradients and quadrupole couplings", "method": {"name": "r²SCAN", "program": "dft", "known_error": "In our tests on 74 crystals, 83 quadrupole couplings of various elements lay typically 10% from the measured ones, and within 25% four times in five, though small ones can be far off."}, "notes": ["The gradients are for atoms at rest. Vzz is the tensor's principal value of largest size. A coupling is the size of eQVzz/h, for the isotope's tabulated quadrupole moment Q (Stone, IAEA, INDC(NDS)-0833, 2021). A site's number counts its element's sites in the structure's order."], "caution": "Some of these results are doubtful; see the notes after them.", "values": {"sites": {"Mg": {"Vzz_1e21_V_per_m2": 0.99, "asymmetry": 0.63, "isotope": "25Mg", "quadrupole_coupling_size_MHz": 4.78, "highest_NQR_line_MHz": 1.34}, "Rh1": {"Vzz_1e21_V_per_m2": -0.92, "asymmetry": 0.08}, "Rh2": {"Vzz_1e21_V_per_m2": -3.18, "asymmetry": 0.93}, "B": {"Vzz_1e21_V_per_m2": 0.29, "asymmetry": 0.22, "Vzz_axis": "along c (towards a neighbouring Rh)", "isotope": "11B", "quadrupole_coupling_size_MHz": 0.285, "highest_NQR_line_MHz": 0.144}}}, "structure": {"cell": {"a": 2.887, "b": 5.599, "c": 8.177}, "sites": [["Mg", "2a", 0, 0, 0], ["Rh", "2a", 0, 0, 0.4646], ["Rh", "4e", 0.5, 0.2428, 0.237], ["B", "2a", 0, 0, 0.7055]], "relaxed_in": "r²SCAN", "starting_structure": "a calculated one from the Alexandria database"}, "ground_state": {"method": "r²SCAN", "program": "dft", "energy_above_hull_meV_per_atom": 61, "magnetic_order": "none"}, "notes_on_the_results": {"notes": ["By Löwdin's projections, B's p orbital along the axis of Vzz holds 0.85 electrons, and the two across it 0.86 each on average. These counts move charge from anions to cations, so they compare only between sites with like neighbours, and to about 0.03 electron. In our tests an imbalance of under 0.2 electron followed the gradient poorly.", "At Mg, Rh1 and Rh2, a coarser mesh of k-points may change the gradient by up to a quarter, or by 0.04 × 10²¹ V/m² where it is small.", "Where the asymmetry is near 1, Vzz's sign and axis say little."]}, "run_times": {"this_property": ["r²SCAN single point with electric field gradients (5 atoms, 5,600 k-points): 47 s on 16 vCPUs (Intel Xeon).", "r²SCAN single point with electric field gradients (5 atoms, 2,816 k-points): 66 s on 4 vCPUs (Intel Xeon).", "r²SCAN single point (5 atoms, 1,296 k-points): 35 s on 4 vCPUs (Intel Xeon).", "Together these used 19 vCPU-minutes."]}}